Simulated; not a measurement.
{"material": "amorphous Si₈₅C₁₅ at 2.364 g/cm³", "family": "covalent amorphous films", "design": {"base": "Si", "second": "C", "second_percent": 15, "third": null, "third_percent": 0, "fourth": null, "fourth_percent": 0, "packing": 99}, "nominal_atomic_percent": {"C": 15.0, "Si": 85.0}, "method": "One cell of this glass, which learned potentials quenched from the melt and DFT then relaxed. One cell's values scatter about the glass's. Springs hindered gas molecules from forming while it was hot, and where there is Si they also hinder any O from bonding to C or H. The density is an input. So fast a quench leaves far more dangling bonds than a real film has, and the composition may really crystallise or unmix. VASP then calculated the cells in r²SCAN+rVV10 at one k-point, without spin. A learned potential proposes how the ions follow a strain or a field, and directions in which it slides are pinned. That can leave one cell's modulus a fifth too high. The moduli are Voigt's averages, an upper bound. Neighbours are counted within 0.4 Å of the sum of their covalent radii but not across four-membered rings, and their means are over the atoms other than hydrogen. The mean bond length averages each kind of bond's median, and leaves out bonds to hydrogen. The formation energy is from the elements' crystals and molecules, with no correction. The electrons' responses are plain r²SCAN's. The spectrum is of independent electrons on a finer mesh, with the empty bands raised by HSE06's shift. The index is at 633 nm, from ε∞ in a finite field, with that spectrum's dispersion.", "check_against_measurements": {"summary": "Against measurements on deposited films, at their measured densities, this method's mean error, and its root-mean-square error in a change, were: Young's modulus 15% high and 31% (9 cases, and 4 with no value); index 31% high and 76% (10 cases, and 7 with no value); dielectric constant κ 4% low and 23% (13 cases, and 1 with no value). Over amorphous materials of all sorts, they were 1% high and 2% for 50 bond lengths, and 1% high and 13% for 53 coordination numbers. The index did no better than predicting no change. No formation energy or thermal conductivity was compared.", "properties": {"Young's modulus": {"bar": "missed, with an error in a change of 31%, against a bar of 22% and 143% for predicting no change", "least_change_taken_as_resolved": "37%"}, "dielectric constant κ": {"bar": "missed, with an error in a change of 23%, against a bar of 15% and 40% for predicting no change", "least_change_taken_as_resolved": "27%"}, "mean bond length": {"bar": "missed, with an error in a change of 2.7% among films, against a bar of 2% and 22% for predicting no change", "least_change_taken_as_resolved": "4%"}, "mean coordination number": {"bar": "missed, with an error in a change of 13% (15% among films), against a bar of 10% and 69% for predicting no change", "least_change_taken_as_resolved": "17%"}}, "failed": {"refractive index": "an error in a change of 76%, against a bar of 3.5% and 18% for predicting no change"}}, "atoms_in_the_cell": {"C": 15, "Si": 85}, "density_g_per_cm3": 2.364, "youngs_modulus_gpa": 137.673, "mean_coordination": 3.96, "mean_bond_length_angstrom": 2.235, "formation_energy_ev_per_atom": 0.274, "pressure_gpa": -2.483, "static_dielectric_constant": 16.535, "refractive_index": 3.972, "bulk_modulus_gpa": 79.698, "shear_modulus_gpa": 56.791, "electronic_dielectric_constant": 14.529, "hse06_gap_between_levels_at_gamma_ev": 0.928, "failures": [], "structure_from_the_learned_potential": {"cubic_cell_side_angstrom": 12.172, "positions_angstrom": {"C": [[10.299, 10.356, 1.837], [8.19, 6.682, 6.283], [4.682, 1.372, 5.286], [6.43, 6.681, 3.553], [9.388, 9.338, 7.188], [10.094, 8.278, 4.324], [4.849, 2.6, 8.031], [10.247, 7.246, 1.769], [9.091, 5.085, 3.87], [7.057, 9.03, 5.426], [2.267, 1.13, 7.182], [3.094, 3.952, 5.737], [7.579, 9.517, 2.589], [6.431, 4.059, 5.679], [11.859, 5.634, 4.095]], "Si": [[7.548, 5.584, 4.871], [8.034, 9.072, 8.532], [9.837, 5.966, 6.991], [9.469, 8.879, 2.572], [6.626, 1.243, 2.604], [11.973, 4.455, 0.69], [3.638, 2.314, 6.566], [12.149, 3.463, 8.674], [8.001, 7.208, 10.044], [12.079, 6.331, 11.267], [3.393, 0.634, 4.017], [10.598, 4.506, 4.994], [9.28, 0.453, 8.428], [8.005, 2.48, 1.107], [2.122, 10.406, 9.492], [0.853, 5.07, 2.732], [11.941, 10.059, 9.183], [8.425, 4.593, 2.113], [6.514, 5.463, 9.133], [0.457, 1.706, 7.161], [11.704, 2.129, 5.019], [11.568, 0.198, 8.692], [1.727, 11.013, 0.977], [7.271, 10.912, 5.509], [9.319, 11.182, 6.583], [10.265, 9.66, 10.85], [9.929, 11.854, 2.865], [3.332, 10.198, 11.586], [10.343, 6.577, 3.514], [3.616, 7.674, 9.19], [3.837, 3.292, 9.519], [2.608, 9.045, 7.672], [7.674, 11.343, 3.271], [6.722, 7.878, 6.922], [10.879, 12.079, 4.944], [4.966, 6.478, 7.696], [11.879, 2.12, 0.299], [4.529, 3.773, 2.775], [1.993, 4.622, 8.862], [0.196, 1.781, 10.255], [5.467, 12.107, 6.334], [6.521, 3.553, 7.588], [4.017, 10.243, 6.262], [2.499, 1.727, 10.737], [0.92, 6.663, 5.143], [6.41, 0.259, 10.559], [2.863, 0.355, 8.865], [9.869, 5.906, 10.599], [4.062, 9.307, 4.093], [8.273, 11.074, 9.842], [2.146, 5.28, 6.67], [5.197, 11.464, 0.21], [4.471, 8.113, 11.378], [2.283, 11.794, 6.012], [9.916, 5.646, 0.767], [11.011, 8.47, 7.516], [7.243, 2.437, 10.973], [1.757, 7.043, 1.863], [5.884, 2.619, 4.437], [11.784, 8.624, 5.324], [5.175, 0.741, 8.526], [8.809, 8.362, 5.666], [6.407, 8.578, 3.751], [2.03, 6.36, 10.335], [4.691, 5.956, 3.77], [9.263, 11.062, 0.338], [1.885, 1.25, 0.985], [0.608, 10.708, 4.822], [6.718, 6.186, 1.695], [4.404, 0.942, 1.819], [9.978, 4.397, 8.785], [5.575, 4.116, 10.839], [9.885, 1.134, 1.052], [2.411, 10.734, 3.226], [11.885, 7.779, 0.934], [2.83, 7.354, 3.865], [2.505, 3.781, 3.867], [7.132, 10.006, 0.815], [1.407, 1.806, 3.443], [11.714, 10.072, 0.646], [6.777, 7.879, 12.011], [8.371, 2.622, 8.804], [4.943, 4.92, 0.787], [3.221, 6.383, 0.187], [4.718, 4.994, 5.821]]}}, "structure_relaxed_by_dft": {"cubic_cell_side_angstrom": 12.172, "positions_angstrom": {"C": [[10.318, 10.355, 1.843], [8.189, 6.688, 6.301], [4.698, 1.382, 5.301], [6.423, 6.69, 3.548], [9.4, 9.334, 7.209], [10.091, 8.285, 4.336], [4.85, 2.605, 8.046], [10.24, 7.242, 1.771], [9.076, 5.08, 3.877], [7.057, 9.046, 5.445], [2.274, 1.112, 7.191], [3.043, 3.955, 5.74], [7.581, 9.535, 2.596], [6.412, 4.073, 5.695], [11.853, 5.636, 4.1]], "Si": [[7.536, 5.601, 4.882], [8.029, 9.063, 8.55], [9.831, 5.928, 7.005], [9.484, 8.883, 2.585], [6.583, 1.246, 2.576], [11.998, 4.462, 0.686], [3.641, 2.316, 6.58], [12.169, 3.495, 8.641], [8.027, 7.193, 10.035], [12.094, 6.322, 11.267], [3.38, 0.639, 4.071], [10.592, 4.482, 4.983], [9.291, 0.442, 8.435], [7.995, 2.475, 1.096], [2.135, 10.402, 9.456], [0.86, 5.106, 2.72], [11.959, 10.062, 9.214], [8.426, 4.581, 2.11], [6.535, 5.457, 9.126], [0.468, 1.7, 7.167], [11.728, 2.117, 5.014], [11.575, 0.211, 8.705], [1.739, 10.998, 0.95], [7.274, 10.935, 5.511], [9.328, 11.178, 6.584], [10.229, 9.624, 10.801], [9.927, 11.865, 2.859], [3.343, 10.165, 11.554], [10.333, 6.581, 3.521], [3.614, 7.718, 9.156], [3.835, 3.3, 9.535], [2.535, 9.028, 7.605], [7.664, 11.371, 3.267], [6.712, 7.892, 6.947], [10.878, 12.069, 4.929], [4.968, 6.489, 7.723], [11.886, 2.128, 0.286], [4.524, 3.822, 2.806], [2.016, 4.654, 8.921], [0.21, 1.817, 10.237], [5.474, 12.101, 6.341], [6.526, 3.548, 7.602], [4.016, 10.236, 6.267], [2.49, 1.748, 10.72], [0.911, 6.666, 5.146], [6.403, 0.261, 10.554], [2.883, 0.341, 8.881], [9.879, 5.903, 10.599], [4.081, 9.314, 4.101], [8.273, 11.071, 9.851], [2.003, 5.193, 6.687], [5.214, 11.413, 0.195], [4.501, 8.094, 11.352], [2.3, 11.785, 5.981], [9.917, 5.629, 0.761], [11.043, 8.486, 7.527], [7.229, 2.444, 10.967], [1.758, 7.089, 1.867], [5.868, 2.642, 4.426], [11.789, 8.628, 5.324], [5.183, 0.739, 8.527], [8.805, 8.359, 5.681], [6.413, 8.59, 3.762], [2.039, 6.425, 10.338], [4.684, 5.975, 3.779], [9.285, 11.038, 0.336], [1.925, 1.23, 0.937], [0.619, 10.696, 4.808], [6.726, 6.178, 1.681], [4.33, 0.837, 1.837], [9.981, 4.382, 8.798], [5.568, 4.142, 10.842], [9.886, 1.135, 1.034], [2.427, 10.703, 3.194], [11.879, 7.775, 0.924], [2.829, 7.366, 3.891], [2.475, 3.792, 3.842], [7.148, 9.974, 0.803], [1.437, 1.793, 3.435], [11.717, 10.072, 0.631], [6.799, 7.853, 11.998], [8.375, 2.604, 8.799], [4.931, 4.928, 0.796], [3.226, 6.405, 0.192], [4.688, 5.017, 5.844]]}}, "run_times": ["melt and quenches on learned NEPs in LAMMPS, and an anneal on PET-MAD-S 1.6, 6 runs (100 atoms): 2,186 to 3,331 s each on 4 vCPUs (AMD EPYC, Intel Xeon).", "r²SCAN+rVV10 relaxation in VASP, 6 runs (100 atoms): 402 to 841 s each on 16 vCPUs (AMD EPYC, Intel Xeon).", "r²SCAN response to a field in VASP, 3 runs (100 atoms): 1,750 to 3,249 s each on 16 vCPUs (AMD EPYC).", "r²SCAN+rVV10 force constants in VASP, 3 runs (100 atoms): 575 to 886 s each on 16 vCPUs (AMD EPYC).", "r²SCAN+rVV10 elastic constants in VASP, 6 runs (100 atoms): 841 to 1,616 s each on 16 vCPUs (AMD EPYC, Intel Xeon).", "HSE06 levels in VASP, 4 runs (100 atoms): 55 to 222 s each on 16 vCPUs (AMD EPYC, Intel Xeon).", "r²SCAN optical spectrum in VASP, 4 runs (100 atoms): 333 to 753 s each on 16 vCPUs (AMD EPYC, Intel Xeon).", "r²SCAN response to a field in VASP, with no result: 58 s on 16 vCPUs (Intel Xeon)."]}